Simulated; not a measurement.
{"formula": "Ni8Au", "space_group": "I4/mmm", "property": "electric field gradients and quadrupole couplings", "method": {"name": "r²SCAN", "program": "our DFT code", "known_error": "These runs use our DFT code's usual PAW data, as the ground state did."}, "notes": ["The gradients are for atoms at rest. Vzz is the tensor's principal value of largest size. A coupling is the size of eQVzz/h, for the isotope's tabulated quadrupole moment Q (Stone, IAEA, INDC(NDS)-0833, 2021). A site's number counts its element's sites in the structure's order.", "Spin–orbit coupling is left out, which can move the gradients at and beside Au. In our tests it moved some heavy elements' by next to nothing, and Bi's in Bi₂Se₃ by over half.", "The gradients are those of the magnetic state, whose order, uneven filling of the orbitals or slight distortion can give a site a gradient or an asymmetry that the structure's symmetry forbids. Where it makes a site's atoms differ, the largest is given. An NQR line leaves out the hyperfine field of that order, which would split it.", "The remaining notes are on the crystal's structure and ground state.", "r²SCAN can give a metal moments that are too large, or that the real one lacks, and can choose the wrong order."], "caution": "Some of these results are doubtful; see the notes after them.", "values": {"sites": {"Ni1": {"Vzz_1e21_V_per_m2": -1.11, "asymmetry": 0.31, "isotope": "61Ni", "quadrupole_coupling_size_MHz": 4.36, "highest_NQR_line_MHz": 2.21}, "Ni2": {"Vzz_1e21_V_per_m2": -0.46, "asymmetry": 0.49, "isotope": "61Ni", "quadrupole_coupling_size_MHz": 1.81, "highest_NQR_line_MHz": 0.94}, "Au": {"Vzz_1e21_V_per_m2": 3.68, "asymmetry": 0.0, "Vzz_axis": "along c", "isotope": "197Au", "quadrupole_coupling_size_MHz": 48.6, "highest_NQR_line_MHz": 24.3}}}, "structure": {"cell": {"a": 7.58, "c": 3.547}, "sites": [["Ni", "8h", 0.325, 0.325, 0], ["Ni", "8i", 0.3408, 0, 0], ["Au", "2a", 0, 0, 0]], "relaxed_in": "r²SCAN", "starting_structure": "a guess, made by putting other elements into a known structure and scaling its cell"}, "ground_state": {"method": "r²SCAN", "program": "our DFT code", "energy_above_hull_meV_per_atom": 59, "magnetic_order": "ferromagnetic"}, "notes_on_the_results": {"notes": ["By Löwdin's projections in our DFT code, Au's d orbitals hold 9.65 electrons, and dxy + dx²−y² − (dxz + dyz)/2 − dz² is −0.01, with z along the axis of Vzz. These counts move charge from anions to cations, so they compare only between sites with like neighbours, and to about 0.03 electron. A positive imbalance makes Vzz more positive, but uneven p orbitals, which aren't counted, often outweigh it.", "The gradient at Au is less sure than the known error says. Those of linear gold(I) were 11 to 38% too small, and those of square-planar gold(III) up to 1.9 mm/s off, most of all where the measured one is near zero.", "The gradient at Ni1 and Ni2 is less sure than the known error says. In our repeats of gradients over 0.3 × 10²¹ V/m² that passed our other checks, our DFT code's and VASP's sizes differed by over a quarter at 17 of 48 sites of Ni, against 4% of the sites of most other elements.", "At Ni1 and Ni2, a coarser mesh of k-points may change the gradient by up to a quarter, or by 0.04 × 10²¹ V/m² where it is small."]}, "run_times": {"this_property": ["Our DFT code, r²SCAN single point with electric field gradients (9 atoms, 3,993 k-points, spin-polarised): 66 s on 16 vCPUs (Intel Xeon).", "Our DFT code, r²SCAN single point with electric field gradients on a coarser k-mesh as a check (9 atoms, 2,187 k-points, spin-polarised): 2.6 min on 4 vCPUs (Intel Xeon).", "Our DFT code, r²SCAN single point (9 atoms, 1,029 k-points, spin-polarised): 2.5 min on 4 vCPUs (AMD EPYC).", "Together these used 38 vCPU-minutes."]}}